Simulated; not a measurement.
{"material": "HfO2 with In on 3.12% of the cation sites and Ta on 3.12% of the cation sites, stress-free", "series": ["Fluorite oxides with 1 In on cation sites and 1 Ta on cation sites, in a cell of 32 formula units, stress-free: the host changes", "HfO2 with 1 X on cation sites and 1 Ta on cation sites, in a cell of 32 formula units, stress-free: the element X changes", "HfO2 with n In on cation sites and n Ta on cation sites, in a cell of 32 formula units, stress-free: the number n changes"], "method": "Plane-wave PAW DFT in our DFT code, with static nuclei, in a neutral periodic cell of 32 formula units, Hf30InTaO64. Structures were searched with the learned potential PET-MAD, which also proposed the steps, and relaxed on r²SCAN+rVV10's forces at the k-point (¼, ¼, ¼). Values in r²SCAN, PBEsol and LDA are each relaxed again in that functional, on its own lattice, and HSE06's are single points on the r²SCAN+rVV10 structures. Energies, gaps and charges are taken on four k-points that include Γ, after a search for lower electronic states, which also tries spin in the main method, and in the others if the gap is narrow. A gap is between the last filled and the first empty level there, a defect's included. The smooth cutoff is centred at 570 eV, or 510 eV in HSE06. The cell's edges are free and its angles held. The polar phase's long axis is a, its polar and spacer layers alternate along b, and its polar axis is c. Space groups are those of the pure oxides. The starting state was tested for a plateau by relaxing its atoms further, towards 0.001 eV/Å, and then its cell if they moved, and any fall of over 0.5 meV per formula unit was kept. The reversed states and any minimum on a route weren't tested so. The cations are in one fixed quasi-random arrangement. Coordinations are Hoppe's effective ones, with their weighted bond lengths. The dopants' and vacancies' sites aren't searched again in the reversed state, so it can differ in energy. Uniform reversal is a climbing elastic band on which the rows of anions along c are held in step, as is the ions' net shift along a and b. The atoms are otherwise free. A barrier is its top over the starting state. That top wasn't tested for a second unstable direction, so a lower way may lie beside it. The polarisation is half the charge that a reversal moves along c, by Berry phases. Those phases, and the images' and the reversed state's energies, are at (¼, ¼, ¼). The steepest slope is the field along c at which the band's own path would run downhill throughout. Nothing is relaxed in a field, so it only estimates the intrinsic coercive field. Real films switch by nuclei and moving walls, at lower fields. The free path holds no atoms, and its barrier depends on the cell's size. It was searched with PET-MAD, on which its way between the saddles rests. The other methods have only the saddle that is highest in the main one.", "known_errors": ["The checks against measurements give mean differences, for r²SCAN+rVV10 unless another method is named. Our marks were set beforehand. A value's is in brackets, and changes between compositions or stresses have to be within 50% of their size, with 80% going the right way.", "The polarisation by the tetragonal route, against spontaneous ones inferred from Y-doped HfO2 films: 12% off on 3 values (mark 20%). This met our marks.", "That polarisation, against √3 times the remanent one of (111) HfO2 films with Ce, Y or Zr: 2.1 times as large on 5 values (mark 20%); the changes are 46% off; 2 of 2 go the right way. This missed our marks. A remanent value counts only the part of a film that is polar and switches.", "The steepest slope of a uniform reversal's energy against its polarisation, on the route where it's least, against the coercive fields along c of (111) HfO2 films with Ce, Y or Zr: 7.7 times as large on 5 values (mark 50%). This missed our marks. Films switch by nuclei and moving walls.", "Barriers have no measured values. Other dopants weren't checked, nor the effects of vacancies or strain.", "VASP's r²SCAN+rVV10 differs by 4% on 22 barriers (of 74 meV per formula unit on average).", "In undoped crystals, on 24 barriers (of 106 meV per formula unit on average), the differences from the RPA are 5% for r²SCAN+rVV10, 7% for r²SCAN, 5% for PBEsol, 9% for LDA and 12% for HSE06.", "The free path is searched twice, the second time harder, and the lower sound one is kept. ", "Our DFT code warns that the Berry phases' mesh is coarse, but 2×2×4 k-points changed 15 polarisations by 0.3% at most.", "Another quasi-random arrangement of the dopants changed 48 uniform barriers by 11% on average, and 37 meV per formula unit at most."], "starting_state": {"r²SCAN+rVV10": {"a_b_c_A": [5.231, 5.017, 5.044], "volume_per_cation_site_A3": 33.1, "by_element": {"In": {"coordination": 6.7, "bond_A": 2.196, "bader_charge_e": 2.04}, "Hf": {"coordination": 6.8, "bond_A": 2.131, "bader_charge_e": 2.73}, "Ta": {"coordination": 6.6, "bond_A": 2.046, "bader_charge_e": 3.04}, "O": {"coordination": 3.4, "bond_A": 2.128, "bader_charge_e": -1.36}}, "mean_anion_shifts_from_fluorite_A": {"tetragonal_along_a": 0.352, "polar_along_c": 0.285, "antipolar_along_c": 0.286}}, "gap_eV": {"r²SCAN+rVV10": 4.22, "HSE06": 5.37}}, "uniform_reversal": {"by the tetragonal structure": {"motion": "The threefold oxygens go back through their fluorite sites, and the same layers end polar.", "barrier_meV_per_formula_unit": {"r²SCAN+rVV10": 83.6, "r²SCAN": 87.1, "PBEsol": 77.6, "LDA": 76.5, "HSE06": 76.9}, "polarisation_uC_per_cm2": {"r²SCAN+rVV10": 53.9, "r²SCAN": 51.8, "PBEsol": 54.2, "LDA": 56.7}, "steepest_slope_as_a_field_there_and_back_MV_per_cm": {"r²SCAN+rVV10": [17.8, 19.6], "r²SCAN": [20.1, 19.3], "PBEsol": [17.3, 18.5], "LDA": [19.0, 18.8]}, "reversed_state's_energy_meV_per_formula_unit": {"r²SCAN+rVV10": -0.7, "r²SCAN": -0.7, "PBEsol": -0.6, "LDA": -0.6}, "r²SCAN+rVV10": {"tetragonal_minimum": "yes", "anions'_mean_travel_against_the_cations_A": 0.571, "effective_charge_of_an_anion_over_that_travel_e": -1.95, "images": {"charge_switched_uC_per_cm2": [0.0, 7.2, 14.5, 22.1, 29.9, 37.2, 52.6, 72.5, 78.8, 86.0, 93.2, 100.4, 107.8], "energy_meV_per_formula_unit": [0.0, 10.3, 34.4, 61.0, 78.1, 81.7, 77.8, 83.7, 80.2, 64.1, 36.4, 10.4, -0.7], "largest_force_left_eV_per_A": 0.03}}, "top": {"r²SCAN+rVV10": {"a_b_c_A": [5.207, 5.053, 5.055], "volume_per_cation_site_A3": 33.25, "by_element": {"In": {"coordination": 5.9, "bond_A": 2.17, "bader_charge_e": 2.03}, "Hf": {"coordination": 6.3, "bond_A": 2.123, "bader_charge_e": 2.74}, "Ta": {"coordination": 5.2, "bond_A": 1.982, "bader_charge_e": 3.02}, "O": {"coordination": 3.1, "bond_A": 2.119, "bader_charge_e": -1.36}}, "mean_anion_shifts_from_fluorite_A": {"tetragonal_along_a": 0.3, "polar_along_c": -0.091, "antipolar_along_c": -0.058}}, "gap_eV": {"r²SCAN+rVV10": 4.48, "HSE06": 5.64}}}, "with the layers changing roles": {"motion": "The spacer layers turn polar as the polar ones turn into spacers. Halfway is the Pbcn structure, or the tetragonal one where the antipolar shift vanishes.", "barrier_meV_per_formula_unit": {"r²SCAN+rVV10": 82.0, "r²SCAN": 55.0, "PBEsol": 79.6, "HSE06": 41.3}, "HSE06_along_the_band": {"about": "The r²SCAN+rVV10 top is image 8, where the start is 0. HSE06 was run on each inner image whose r²SCAN+rVV10 energy over the start is positive and exceeds 80% of HSE06's at that top, and its highest counts as its top. Its own path wasn't relaxed.", "energy_by_image_meV_per_formula_unit": {"2": 28.4, "3": 41.2, "4": 37.6, "5": 8.8, "6": -14.6, "7": 8.9, "8": 38.0, "9": 41.3, "10": 28.4}}, "polarisation_uC_per_cm2": {"r²SCAN+rVV10": 53.9, "r²SCAN": 51.8, "PBEsol": 54.2, "LDA": 56.7}, "steepest_slope_as_a_field_there_and_back_MV_per_cm": {"r²SCAN+rVV10": [15.7, 15.6], "r²SCAN": [19.0, 18.6], "PBEsol": [15.0, 15.1], "LDA": [20.2, 20.1]}, "reversed_state's_energy_meV_per_formula_unit": {"r²SCAN+rVV10": -0.3, "r²SCAN": -0.2, "PBEsol": -0.3, "LDA": -0.3}, "antipolar_shift_near_halfway_A": {"r²SCAN+rVV10": 0.4, "r²SCAN": 0.4, "PBEsol": 0.4, "LDA": 0.39}, "r²SCAN+rVV10": {"anions'_mean_travel_against_the_cations_A": 0.571, "effective_charge_of_an_anion_over_that_travel_e": -1.95, "images": {"charge_switched_uC_per_cm2": [0.0, 10.0, 20.5, 30.0, 38.3, 48.0, 53.8, 59.6, 69.3, 77.5, 86.8, 97.6, 107.8], "energy_meV_per_formula_unit": [0.0, 15.7, 48.6, 73.4, 81.7, 68.6, 55.8, 68.7, 82.1, 73.7, 49.1, 15.3, -0.3], "largest_force_left_eV_per_A": 0.04}}, "top": {"r²SCAN+rVV10": {"a_b_c_A": [5.506, 4.99, 5.119], "volume_per_cation_site_A3": 35.16, "by_element": {"In": {"coordination": 5.9, "bond_A": 2.152, "bader_charge_e": 2.03}, "Hf": {"coordination": 5.8, "bond_A": 2.086, "bader_charge_e": 2.74}, "Ta": {"coordination": 5.7, "bond_A": 1.985, "bader_charge_e": 3.06}, "O": {"coordination": 2.9, "bond_A": 2.084, "bader_charge_e": -1.36}}, "mean_anion_shifts_from_fluorite_A": {"tetragonal_along_a": 0.481, "polar_along_c": -0.093, "antipolar_along_c": 0.314}}, "gap_eV": {"r²SCAN+rVV10": 4.7, "HSE06": 5.85}}}, "across the cation planes": {"motion": "The threefold oxygens go on through a plane of cations, by the Pbcm structure. That moves charge the opposite way to the other two routes.", "barrier_meV_per_formula_unit": {"r²SCAN+rVV10": 165.8, "r²SCAN": 179.4, "PBEsol": 165.4, "LDA": 161.1, "HSE06": 196.8}, "polarisation_uC_per_cm2": {"r²SCAN+rVV10": 68.2, "r²SCAN": 69.6, "PBEsol": 68.0, "LDA": 67.6}, "steepest_slope_as_a_field_there_and_back_MV_per_cm": {"r²SCAN+rVV10": [17.7, 17.9], "r²SCAN": [18.8, 19.1], "PBEsol": [19.5, 20.7], "LDA": [19.5, 20.7]}, "reversed_state's_energy_meV_per_formula_unit": {"r²SCAN+rVV10": -0.1, "r²SCAN": -0.1, "PBEsol": -0.1, "LDA": -0.1}, "r²SCAN+rVV10": {"anions'_mean_travel_against_the_cations_A": 0.69, "effective_charge_of_an_anion_over_that_travel_e": -2.04, "images": {"charge_switched_uC_per_cm2": [0.0, 8.2, 18.8, 32.9, 49.8, 69.0, 87.4, 103.7, 117.5, 128.3, 136.4], "energy_meV_per_formula_unit": [0.0, 43.9, 94.9, 144.7, 165.6, 144.7, 95.4, 44.4, -0.1], "largest_force_left_eV_per_A": 0.07}}, "top": {"r²SCAN+rVV10": {"a_b_c_A": [5.256, 4.971, 4.943], "volume_per_cation_site_A3": 32.29, "by_element": {"In": {"coordination": 5.9, "bond_A": 2.166, "bader_charge_e": 2.02}, "Hf": {"coordination": 6.2, "bond_A": 2.115, "bader_charge_e": 2.72}, "Ta": {"coordination": 5.8, "bond_A": 2.008, "bader_charge_e": 3.02}, "O": {"coordination": 3.1, "bond_A": 2.1, "bader_charge_e": -1.35}}, "mean_anion_shifts_from_fluorite_A": {"tetragonal_along_a": 0.371, "polar_along_c": 0.621, "antipolar_along_c": 0.62}}, "gap_eV": {"r²SCAN+rVV10": 4.36, "HSE06": 5.41}}}}, "easiest_uniform_route": {"r²SCAN+rVV10": "with the layers changing roles or by the tetragonal structure (within 2 meV)", "r²SCAN": "with the layers changing roles", "PBEsol": "by the tetragonal structure or with the layers changing roles (within 2 meV)", "LDA": "by the tetragonal structure", "HSE06": "with the layers changing roles"}, "lowest_free_path_found": {"search": "PET-MAD relaxed 14 paths, towards 3 reversed states. The one that was kept, by its r²SCAN+rVV10 top, began as the route across the cation planes, taken by single rows of oxygen. It has 5 high summits in PET-MAD, of which r²SCAN+rVV10 refined 1.", "barrier_meV_per_formula_unit": {"r²SCAN+rVV10": 59.2, "PBEsol": 58.4, "LDA": 58.2}, "PET-MAD": {"deepest_well_on_the_way_under_both_polar_states_meV_per_formula_unit": 10}, "r²SCAN+rVV10": {"barrier_eV_per_cell": 1.89, "barrier_over_the_lowest_uniform_one": 0.72, "rows_of_oxygen_at_the_top": {"under a fifth of the way": 5, "on their way": 3, "over four fifths of the way": 0}}, "top": {"r²SCAN+rVV10": {"a_b_c_A": [5.224, 4.99, 5.041], "volume_per_cation_site_A3": 32.85, "by_element": {"In": {"coordination": 6.7, "bond_A": 2.195, "bader_charge_e": 2.04}, "Hf": {"coordination": 6.7, "bond_A": 2.128, "bader_charge_e": 2.73}, "Ta": {"coordination": 6.5, "bond_A": 2.041, "bader_charge_e": 3.04}, "O": {"coordination": 3.3, "bond_A": 2.123, "bader_charge_e": -1.36}}, "mean_anion_shifts_from_fluorite_A": {"tetragonal_along_a": 0.349, "polar_along_c": 0.449, "antipolar_along_c": 0.454}}, "gap_eV": {"r²SCAN+rVV10": 4.3, "HSE06": 5.43}}}, "changes": {"from": "HfO2, stress-free", "the barrier to uniform reversal by the tetragonal structure, in meV per formula unit": {"r²SCAN+rVV10": -2.0, "r²SCAN": 2.5, "LDA": -2.4, "HSE06": -3.3, "methods_agree_on_the_sign": "no"}, "the barrier to uniform reversal with the layers changing roles, in meV per formula unit": {"r²SCAN": -10.5, "methods_agree_on_the_sign": "yes"}, "the barrier to uniform reversal across the cation planes, in meV per formula unit": {"r²SCAN": -2.6, "PBEsol": -5.1, "LDA": -5.1, "HSE06": -3.3, "methods_agree_on_the_sign": "too close to tell"}, "the barrier on the lowest free path found, in meV per formula unit": {"r²SCAN+rVV10": -1.7, "PBEsol": -1.6, "LDA": -1.5, "methods_agree_on_the_sign": "too close to tell"}, "the polarisation that reverses by the tetragonal structure, in μC/cm²": {"r²SCAN+rVV10": 0.0, "r²SCAN": -0.4, "PBEsol": -0.2, "LDA": -0.2, "methods_agree_on_the_sign": "too close to tell"}, "the polarisation that reverses across the cation planes, in μC/cm²": {"r²SCAN+rVV10": 0.0, "r²SCAN": 0.3, "PBEsol": 0.3, "LDA": 0.2, "methods_agree_on_the_sign": "too close to tell"}}, "r²SCAN+rVV10_structure_at_the_top_with_the_layers_changing_roles": {"cell_A": [[11.012, 0.0, 0.0], [0.0, 9.979, 0.0], [0.0, 0.0, 10.237]], "fractional_positions": {"In": "0.0230 0.9979 0.0232", "Hf": "0.0275 0.9970 0.5259; 0.9699 0.2488 0.2719; 0.9793 0.2531 0.7741; 0.0205 0.4978 0.0207; 0.0243 0.4965 0.5285; 0.9737 0.7523 0.2717; 0.9778 0.7591 0.7799; 0.2225 0.9999 0.2741; 0.2262 0.9947 0.7766; 0.2725 0.2512 0.0207; 0.2784 0.2539 0.5278; 0.2296 0.4974 0.7754; 0.2696 0.7575 0.0268; 0.2780 0.7528 0.5264; 0.5192 0.9983 0.0251; 0.5279 0.9951 0.5259; 0.4744 0.2517 0.2764; 0.4800 0.2538 0.7759; 0.5235 0.5007 0.0204; 0.5275 0.4947 0.5292; 0.4769 0.7507 0.2705; 0.4762 0.7564 0.7776; 0.7242 0.0003 0.2730; 0.7289 0.9919 0.7785; 0.7732 0.2499 0.0216; 0.7762 0.2542 0.5290; 0.7211 0.4982 0.2736; 0.7303 0.4964 0.7757; 0.7715 0.7555 0.0240; 0.7783 0.7520 0.5246", "Ta": "0.2180 0.4987 0.2725", "O": "0.1745 0.1136 0.1138; 0.0729 0.1076 0.3605; 0.1830 0.1030 0.6088; 0.0789 0.1091 0.8534; 0.0808 0.3845 0.1775; 0.1718 0.3833 0.4177; 0.0989 0.3693 0.6662; 0.1586 0.3759 0.9215; 0.1757 0.6044 0.1152; 0.0736 0.6035 0.3590; 0.1805 0.6045 0.6109; 0.0744 0.6045 0.8591; 0.0935 0.8695 0.1749; 0.1689 0.8788 0.4259; 0.0921 0.8743 0.6714; 0.1524 0.8647 0.9152; 0.4234 0.1486 0.1094; 0.3240 0.1435 0.3628; 0.4311 0.1454 0.6113; 0.3258 0.1452 0.8591; 0.3250 0.3790 0.1770; 0.4180 0.3716 0.4236; 0.3484 0.3802 0.6690; 0.4081 0.3780 0.9198; 0.4238 0.6459 0.1067; 0.3173 0.6343 0.3538; 0.4299 0.6444 0.6124; 0.3237 0.6455 0.8635; 0.3401 0.8781 0.1719; 0.4184 0.8647 0.4235; 0.3422 0.8756 0.6700; 0.4007 0.8815 0.9195; 0.6706 0.1074 0.1085; 0.5723 0.1055 0.3597; 0.6812 0.1018 0.6113; 0.5745 0.1044 0.8612; 0.5790 0.3811 0.1726; 0.6653 0.3756 0.4215; 0.5993 0.3682 0.6696; 0.6581 0.3749 0.9207; 0.6719 0.6098 0.1111; 0.5712 0.6068 0.3641; 0.6813 0.6037 0.6113; 0.5749 0.6055 0.8564; 0.5865 0.8770 0.1716; 0.6677 0.8785 0.4226; 0.5921 0.8726 0.6715; 0.6494 0.8688 0.9199; 0.9168 0.1434 0.1116; 0.8218 0.1434 0.3636; 0.9307 0.1460 0.6099; 0.8228 0.1483 0.8542; 0.8314 0.3733 0.1719; 0.9180 0.3703 0.4237; 0.8486 0.3822 0.6684; 0.9081 0.3762 0.9202; 0.9249 0.6449 0.1062; 0.8242 0.6397 0.3613; 0.9322 0.6467 0.6129; 0.8252 0.6446 0.8617; 0.8334 0.8689 0.1774; 0.9186 0.8701 0.4240; 0.8425 0.8756 0.6700; 0.8957 0.8827 0.9170"}}, "run_times": ["tighter r²SCAN+rVV10 relaxations of the phases in our DFT code, 15 runs (96 atoms): 65 to 295 s each on 8 vCPUs (AMD EPYC, Intel Xeon).", "one route's r²SCAN+rVV10 relaxations and elastic bands in our DFT code, with starts and steps from PET-MAD, 3 runs (96 atoms): 584 to 1,277 s each on 8 vCPUs (AMD EPYC).", "a search for paths with PET-MAD, and its r²SCAN+rVV10 saddles in our DFT code, 2 runs (96 atoms): 908 to 2,248 s each on 16 vCPUs (AMD EPYC, Intel Xeon).", "r²SCAN+rVV10 single points in our DFT code, with a search for lower electronic states and Bader charges (96 atoms): 1,154 s on 16 vCPUs (Intel Xeon).", "the phases, bands and saddle relaxed again in r²SCAN, in our DFT code, with steps from PET-MAD (96 atoms): 5,952 s on 8 vCPUs (Intel Xeon).", "tighter r²SCAN relaxations of the phases in our DFT code (96 atoms): 390 s on 8 vCPUs (Intel Xeon).", "r²SCAN single points in our DFT code, with a search for lower electronic states (96 atoms): 546 s on 16 vCPUs (AMD EPYC).", "the phases, bands and saddle relaxed again in PBEsol, in our DFT code, with steps from PET-MAD (96 atoms): 3,570 s on 8 vCPUs (Intel Xeon).", "tighter PBEsol relaxations of the phases in our DFT code (96 atoms): 1,172 s on 8 vCPUs (Intel Xeon).", "PBEsol single points in our DFT code, with a search for lower electronic states (96 atoms): 225 s on 16 vCPUs (AMD EPYC 9755).", "the phases, bands and saddle relaxed again in LDA, in our DFT code, with steps from PET-MAD (96 atoms): 3,887 s on 8 vCPUs (Intel Xeon).", "tighter LDA relaxations of the phases in our DFT code (96 atoms): 276 s on 8 vCPUs (Intel Xeon).", "LDA single points in our DFT code, with a search for lower electronic states (96 atoms): 85 s on 16 vCPUs (AMD EPYC).", "HSE06 single points in our DFT code, with a search for lower electronic states, 2 runs (96 atoms): 85 to 93 s each on one H100.", "r²SCAN+rVV10 single points in our DFT code, with a search for lower electronic states and Berry phases (96 atoms): 1,373 s on 16 vCPUs (AMD EPYC).", "r²SCAN single points in our DFT code, with a search for lower electronic states and Berry phases (96 atoms): 2,368 s on 16 vCPUs (Intel Xeon).", "PBEsol single points in our DFT code, with a search for lower electronic states and Berry phases (96 atoms): 774 s on 16 vCPUs (AMD EPYC 9755).", "LDA single points in our DFT code, with a search for lower electronic states and Berry phases (96 atoms): 487 s on 16 vCPUs (AMD EPYC).", "r²SCAN+rVV10 single points in our DFT code, with a search for lower electronic states, 2 runs (96 atoms): 124 to 125 s each on 16 vCPUs (AMD EPYC)."]}